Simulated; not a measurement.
{"formula": "Ag2Ga2TeS3", "space_group": "C2", "property": "surface energy and band edges", "of": {"face": "(1 1 -1)", "terminations": ["AgGaTeS, with S at 1.85 Å beneath it as cut", "AgS, with Ga at 0.30 Å beneath it as cut"]}, "method": {"name": "r²SCAN on a slab", "program": "dft"}, "notes": ["The cut breaks 4.4 Ag–S (2.55 to 2.59 Å), 2.2 Ga–S (2.30 Å) and 2.2 Ga–Te (2.59 Å) bonds per nm², for the two new faces together.", "The slab's two sides differ, so its energy and stress are their means, and any pair of numbers is in the order of the terminations.", "The slab is bare and stoichiometric. A learned potential (PET-OMat) chose its cut.", "The values leave out spin–orbit coupling.", "The remaining notes are on the crystal's structure and ground state.", "r²SCAN puts Cu's and Ag's filled d levels too high, so such a compound's gap is typically 0.6 to 1.1 eV too narrow, and can close."], "caution": "Some of these results are doubtful; see the notes after them.", "values": {"mean_surface_energy_J_per_m2": null, "ionisation_energy_eV": null, "electron_affinity_eV": null}, "structure": {"cell": {"a": 12.124, "b": 5.797, "c": 6.044, "beta": 117.53}, "sites": [["Ag", "4c", 0.143, 0, 0.8735], ["Ga", "4c", 0.1292, 0.4557, 0.3928], ["Te", "2a", 0, 0.703, 0], ["S", "2b", 0, 0.2462, 0.5], ["S", "4c", 0.2492, 0.7123, 0.7033]], "relaxed_in": "r²SCAN", "starting_structure": "a calculated one, made by putting other elements into a structure from the Materials Project or the Crystallography Open Database and relaxing it with the learned potential PET-OMat", "slab": {"atoms": 40, "thickness_A": 20.9, "surface_cell": {"a": 6.72, "b": 6.91, "gamma": 104.2}}}, "ground_state": {"method": "r²SCAN", "program": "dft", "energy_above_hull_meV_per_atom": 25, "magnetic_order": "none"}, "notes_on_the_results": {"notes": ["As cut, the slab has an electric field inside, from a polar cut or from charge that passes between its sides, and it wasn't relaxed. Another termination of this face needn't have one. Such a field tilts a slab's levels, and makes its energy depend on its thickness. So its figures are unreliable, and none is given as a value."], "on_the_method": {"known_error": "None applies, since it gives no value."}}, "run_times": {"this_property": ["The learned potential PET-OMat, first guess at the structure, which DFT may not use (8 atoms): 7 s on 4 vCPUs (Intel Xeon).", "The learned potential PET-OMat, screening and relaxations of candidate slabs, 4 runs (at most 128 atoms): from 44 s (1 face) to 7.8 min (15 faces) on 16 vCPUs (AMD EPYC), summing to 11 min.", "r²SCAN single point, 10 runs (cell with vacuum): from 19 s to 34 s (both of those: 32 atoms, 12 k-points) on 16 vCPUs (AMD EPYC), summing to 4.3 min.", "r²SCAN single point, 6 runs: from 12 s (8 atoms, 54 k-points) to 29 s (24 atoms, 6 k-points, cell with vacuum) on 4 vCPUs (AMD EPYC), summing to 2.0 min.", "r²SCAN relaxation in a fixed cell, 4 runs (9 k-points, cell with vacuum): from 21 s (24 atoms, 5 steps) to 46 s (32 atoms, 5 steps) on 16 vCPUs (AMD EPYC), summing to 2.2 min.", "r²SCAN single point with band energies, 2 runs (32 atoms, 12 k-points, bands at 29 k-points, cell with vacuum): 64 to 71 s each on 16 vCPUs (AMD EPYC).", "r²SCAN single point with band energies, 2 runs (8 atoms, bands at 1 k-point): 12 s (48 k-points) and 14 s (75 k-points) on 4 vCPUs (AMD EPYC).", "HSE06 single point with band energies (8 atoms, 75 k-points, bands at 3 k-points): 38 s on 16 vCPUs (AMD EPYC).", "HSE06 single point, 2 runs (24 atoms, 6 k-points, cell with vacuum): 5.2 to 6.9 min each on 16 vCPUs (AMD EPYC).", "Together these used 8.8 vCPU-hours.", "These runs were for 6 cuts of its faces together."]}}